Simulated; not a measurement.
{"formula": "Ti5NbNi4", "space_group": "P4/mmm", "property": "magnetic ground state among collinear orders", "method": {"name": "r²SCAN", "program": "dft", "known_error": "On metals with no moment on V to Ni or in an f shell in our tests, it told rightly whether a magnet has a net moment or is an antiferromagnet in 4 of 7, gave moments to 7 of 18 that have no magnetic order, and made weak magnets' moments several times too large. Its competing phases and elements may have used any of our builds. Put on one zero, their energies agreed within 0.13 meV per atom in nine of ten, but about one magnetic run in fifty ended in another state."}, "notes": ["The moments are spins alone, and a site's is that within a sphere whose radius is about 0.4 of its atom's shortest bond.", "A label such as Ti2 counts that element's sites, in the structure's order.", "r²SCAN can give a metal moments that are too large, or that the real one lacks, and can choose the wrong order."], "caution": "Some of these results are doubtful; see the notes after them.", "structure": {"cell": {"a": 2.928, "c": 16.651}, "sites": [["Ti", "1a", 0, 0, 0], ["Ti", "2g", 0, 0, 0.1886], ["Ti", "2g", 0, 0, 0.3773], ["Nb", "1d", 0.5, 0.5, 0.5], ["Ni", "2h", 0.5, 0.5, 0.085], ["Ni", "2h", 0.5, 0.5, 0.2917]], "relaxed_in": "r²SCAN", "starting_structure": "a calculated one from the Alexandria database"}, "values": {"magnetic_order": "antiferromagnetic", "kind_of_order_is_decided_in_this_method": false, "net_moment_μB_per_formula_unit": 0.0, "site_moments_μB": {"Ti2": [0.53, -0.53], "Ni1": [0.06, -0.06], "Ni2": [0.04, -0.04]}, "list_of_orders": [{"order": "parallel spins", "energy_meV_per_magnetic_atom": 0}, {"order": "the ground state's order (spins opposed in none of the Ti2–Ti2 pairs at 2.93 Å and all at 6.28 Å)", "energy_meV_per_magnetic_atom": 1.3}, {"order": "spins opposed in half of the Ti2–Ti2 pairs at 2.93 Å and all at 6.28 Å (0.3 μB on Ti)", "energy_meV_per_magnetic_atom": 32}]}, "ground_state": {"method": "r²SCAN", "program": "dft", "energy_above_hull_meV_per_atom": 63}, "notes_on_the_results": {"notes": ["By their coarse meshes of k-points, the list's energies can be several meV off.", "The magnetic order is undecided, since the lowest states are too close to rank with confidence. One of them has a net moment of 1.6 μB per formula unit, and the values are for another. Spins are parallel out to 5.86 Å, and opposed in all of the Ti2–Ti2 pairs at 6.28 Å and in none at 6.55 Å. The spins form alternating (001) layers, 6.3 to 10.4 Å apart.", "This is the lowest state found from 27 collinear starts. The list's distances and energies, per magnetic atom, are from rougher runs with fewer k-points, on one structure close to the final one. With the two compared states relaxed and with the full k-points, this state lies 0.8 meV per magnetic atom below parallel spins. The atoms that count as magnetic here are 2/5 of the Ti."]}}